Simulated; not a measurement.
{"formula": "Ca2GeO4", "space_group": "Pnma", "property": "orbital make-up of the electronic states", "method": {"name": "r²SCAN, with Löwdin's projections of the states", "program": "our DFT code", "known_error": "In our tests on 61 crystals, our DFT code and VASP agreed within 0.05 eV on a centre and 1 point on a share nine times in ten, but another choice of orbitals often changes a share by 10 to 60% of itself, and typically moves a centre by 0.1 eV, or by 0.3 for an early metal's d and 0.7 for a metal's p."}, "notes": ["Our DFT code projects the states on free atoms' orbitals, made orthogonal by Löwdin's method, and our own script averages over energy, so counts and shares are approximate.", "A shell's centre is the mean energy of the middle 80% of its filled states, over all its element's atoms, and its marks are the means around their 10% and 90% points. Its count includes its share of the bonds, so a formally empty shell has one too.", "What a shell has below the lowest energy that is counted, as in the 2s bands of N, O and F, is left out, so its count can be short.", "Energies are from the valence-band top, and states are counted down to −12 eV, or −17 for Ge 4s. A shell may have gaps between its marks, so its centre is a mean and needn't be a level. Weight in a distant band can pull a mark far out, and the centre too.", "The shares of the highest filled and the lowest empty state are means over any states that are degenerate with them. Those within 0.3 eV can differ, since a flatter band nearby can outweigh that state.", "The empty d shell of Ca is projected on for the shares, and not for the counts.", "The d shell of Ca is wide enough to take in part of the neighbours' states, so its weight in the filled states can be too high.", "The remaining notes are on the crystal's structure and ground state.", "The gap in r²SCAN is typically 20 to 30% too narrow, by our tests."], "caution": "Some of these results are doubtful; see the notes after them.", "values": {"filled_shells": {"Ge 4s": {"electrons_per_atom": 0.5, "centre_eV": -5.86, "lower_mark_eV": -6.0, "upper_mark_eV": -5.8}, "Ge 4p": {"electrons_per_atom": 1.0, "centre_eV": -3.04, "lower_mark_eV": -3.5, "upper_mark_eV": -2.4}, "O 2p": {"electrons_per_atom": 5.2, "centre_eV": -1.41, "lower_mark_eV": -3.8, "upper_mark_eV": -0.3}}, "shares_within_0.3_eV_of_the_valence_band_top_percent": {"O 2p": 95, "Ca 3d": 3, "the rest": 2}, "shares_within_0.3_eV_of_the_conduction_band_bottom_percent": {"Ca 3d": 11, "Ge 4s": 10, "O 2p": 9, "Ge 4p": 1, "the rest": 68}, "shares_of_the_highest_filled_state_percent": {"O 2p": 97, "Ca 3d": 1, "the rest": 2}, "shares_of_the_lowest_empty_state_percent": {"Ca 3d": 10, "Ge 4s": 10, "O 2p": 7, "Ge 4p": 1, "the rest": 73}}, "structure": {"cell": {"a": 11.388, "b": 6.777, "c": 5.238}, "sites": [["Ca", "4a", 0, 0, 0], ["Ca", "4c", 0.2204, 0.25, 0.4923], ["Ge", "4c", 0.4039, 0.25, 0.9303], ["O", "4c", 0.0462, 0.25, 0.7125], ["O", "4c", 0.4072, 0.25, 0.2633], ["O", "8d", 0.1637, 0.5438, 0.2837]], "relaxed_in": "r²SCAN", "starting_structure": "a measured one from the Crystallography Open Database"}, "ground_state": {"method": "r²SCAN", "program": "our DFT code", "energy_above_hull_meV_per_atom": 0, "magnetic_order": "none"}, "notes_on_the_results": {"notes": ["The rest of the states lies in shells that aren't named, such as most elements' outer s, or in no orbital, as between the atoms. At the conduction-band bottom it is so large that the named shells are a poor description. Most metals' empty p shells aren't projected on, so their neighbours' counts and shares take in part of that weight.", "The remaining notes are on the crystal's structure and ground state.", "Learned potentials relaxed some other structures of this formula and put them higher, and DFT didn't calculate them, so one may still be lower."]}, "run_times": {"this_property": ["Our DFT code, r²SCAN single point with density of states, 2 runs (28 atoms, 60 k-points, 440-point k-mesh for the density of states): 43 to 48 s each on 16 vCPUs (Intel Xeon).", "Of these, the runs added for the analysis of the shells used 11 vCPU-minutes.", "Of these, the runs added for the analysis of the band edges used 13 vCPU-minutes."]}}